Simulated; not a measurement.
{"formula": "La3Zn3Ge2SbO14", "space_group": "P321", "property": "effective masses", "method": {"name": "r²SCAN without spin–orbit coupling or phonons, as the bare bands' conductivity masses, averaged over each edge's carriers at 300 K", "program": "The DFT code and BoltzTraP2 26.3.1", "known_error": "We have no test on bands as narrow as its holes', whose masses depend strongly on the functional, and whose real carriers often hop as small polarons, while in our tests the electrons' masses of 12 semiconductors were 8% off HSE06's."}, "notes": ["A carrier's mass is the harmonic mean over directions.", "The distance to the next band is the least at one k-point, among the states within 0.1 eV of the edge.", "The remaining notes are on the crystal's structure and ground state.", "The gap in r²SCAN is typically 20 to 30% too narrow, by our tests."], "structure": {"cell": {"a": 8.328, "c": 5.238}, "sites": [["La", "3e", 0.4214, 0, 0], ["Zn", "3f", 0.7633, 0, 0.5], ["Ge", "2d", "1/3", "2/3", 0.5501], ["Sb", "1a", 0, 0, 0], ["O", "2d", "1/3", "2/3", 0.2169], ["O", "6g", 0.0837, 0.2238, 0.2192], ["O", "6g", 0.1516, 0.681, 0.6993]], "relaxed_in": "r²SCAN", "starting_structure": "a calculated one from the Materials Project"}, "values": {"electron_mass_mₑ": 0.48, "electron_density_of_states_mass_mₑ": 0.47, "effective_density_of_conduction_states_at_300_K_per_cm3": 8e+18, "conduction_bottom_at": "Γ", "distance_to_the_next_conduction_band_eV": 1.29, "hole_mass_mₑ": 5.7, "hole_masses_by_direction_mₑ": {"in the ab plane": 8.8, "along c": 3.4}, "hole_density_of_states_mass_mₑ": 8.0, "effective_density_of_valence_states_at_300_K_per_cm3": 5.7e+20, "valence_top_at": "H", "distance_to_the_next_valence_band_eV": 0.0}, "ground_state": {"method": "r²SCAN", "program": "dft", "energy_above_hull_meV_per_atom": 3, "magnetic_order": "none"}, "run_times": {"this_property": ["r²SCAN single point with band energies, 5 runs (23 atoms, 36 k-points): from 11 s (bands at 31 k-points) to 78 s (bands at 320 k-points) on 16 vCPUs (AMD EPYC), summing to 3.3 min.", "BoltzTraP2, band interpolation and Boltzmann transport (23 atoms, 6 bands, 295 irreducible k-points): 5 s on 4 vCPUs (AMD EPYC).", "Together these used 53 vCPU-minutes."]}}